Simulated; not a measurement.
{"formula": "CaS", "space_group": "Fm-3m", "property": "relaxed structure and ground state", "method": {"name": "AM05", "program": "VASP 6.6.1", "in_general": "The crystal is relaxed with density functional theory in VASP, a plane-wave PAW code, using AM05, a GGA functional, with spin. DFT starts from a learned potential's guess (PET-MAD or PET-OMat) where that lies near the starting structure, and from the starting structure too where the guess goes far. A few collinear magnetic orders are tried wherever a moment survives, and the relaxation keeps the starting symmetry unless such an order lowers it. All this is at 0 K, for perfectly ordered crystals, without zero-point energy, spin–orbit coupling, a Hubbard U or long-range dispersion forces. VASP gives the energies, forces and stresses, and our own optimiser moves the atoms and the cell, with the stress corrected for the finite cutoff."}, "structure": {"cell": {"a": 5.65}, "sites": [["Ca", "4a", 0, 0, 0], ["S", "4b", 0.5, 0.5, 0.5]], "relaxed_in": "AM05", "starting_structure": "a measured one from the Crystallography Open Database", "before_relaxation": {"space_group": "Fm-3m", "cell": {"a": 5.69}, "sites": [["Ca", "4a", 0, 0, 0], ["S", "4b", 0.5, 0.5, 0.5]]}}, "values": {"volume_Å3_per_atom": 22.54, "density_g_per_cm3": 2.66, "band_gap_eV": 2.23, "least_direct_gap_eV": 3.06, "magnetic_order": "none"}, "measured": ["Measured at an unlisted temperature: a = 5.690 Å (Wyckoff, Crystal Structures, volume 1, 1963; COD 9008606). The relaxed volume is 2.1% smaller."], "notes_on_the_results": {"notes": ["Relaxed CaS: space group Fm-3m, 2 atoms in the primitive cell, 22.54 Å³ per atom, 2.66 g/cm³", "Neighbours: Ca has 6 S at 2.82 Å [CaS₆ octahedron]. S has 6 Ca at 2.82 Å. The shortest Ca–Ca distance is 4.00 Å.", "Elemental S couldn't be calculated in AM05, so there is no formation energy.", "Magnetism: no moments survive from a start with parallel spins.", "Band gap (AM05): 2.23 eV, indirect, from Γ to X. The least direct gap is 3.06 eV, at X."]}, "run_times": {"this_calculation": ["VASP, AM05 single point, 2 runs (2 atoms): 7 s (5×5×5 k-mesh, spin-polarised, light settings) and 12 s (432 k-points) on 16 vCPUs.", "The learned potential PET-OMat, finite-difference Hessian to precondition DFT's relaxation (2 atoms): 13 s on 4 vCPUs (AMD EPYC).", "VASP, AM05 relaxation (2 atoms, 5×5×5 k-mesh, 3 steps): 14 s on 16 vCPUs (AMD EPYC).", "VASP, AM05 single point with band energies (2 atoms, 6×6×6 k-mesh, bands at 86 k-points): 12 s on 16 vCPUs (Intel Xeon).", "Together these used 13 vCPU-minutes."]}}